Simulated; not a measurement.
{"material": "amorphous SiO₂/largely crystalline HfO₂ with an oxide layer of 75% Y and 25% La", "family": "dipole layers between amorphous silica and largely crystalline hafnia", "design": {"dopant": "Y", "codopant": "La", "share": 25}, "added_cations_1e14_per_cm2": {"La": 1.81, "Y": 5.44}, "method": "Learned potentials made this structure. NEP89 quenched the two films, and PET-MAD relaxed them, and then, with every mass set to 25 u, melted the middle of the stack at 5000 K, held it at 3200 K for 4.5 ps, cooled it to 1400 K in 9 ps and then to 100 K, and relaxed it. r²SCAN at 500 eV (PAW, Γ point, dipole correction) then relaxed it for up to 12 steps, towards 0.12 eV/Å. Atoms tagged 0 stayed where the potentials put them, and those tagged 2 moved as one body. The undoped stacks' and crystalline oxides' values were calculated beforehand in the DFT code, with the same PAW files. A threshold shift is the vacuum step of a blank, which is the same stack with a layer of HfO₂, less this stack's.", "check_against_measurements": "This method missed its check: for six elements, differences between mean shifts were 0.32 V off, where 0.25 was allowed and predicting no change gives 0.44. That supports a large change's direction, and not its size. The other quantities are unchecked. Measured with Y alone, in other stacks: −0.14 V for 0.1 nm of its oxide, and −0.22 V for 0.7 nm (Zheng et al., IEEE Transactions on Electron Devices, 2022).", "limits": "There is no silicon channel, gate metal or fixed charge, and the layer was put at the interface by hand. The potentials have no explicit long-range electrostatics. PET-MAD's energies favour large dipoles more than r²SCAN's do, so it probably exaggerates differences between layers. The slab's free faces can set its gap. The melt's height is fixed by an assumed volume for each oxide, which the added thickness mostly repeats.", "note": "This is one small glass. Its step scatters from glass to glass by 0.6 to 1.2 V, depending on the layer, so only the mean of many is a prediction. A state's shares are as the DFT code divides it among the atoms, and another division would give other shares.", "zero_of_the_shifts": "The blank only adds HfO₂ to HfO₂, which should shift nothing, yet its vacuum step lies 0.26 ± 0.05 V from that of the stack with no layer, for an unknown cause. So the zero of these shifts is unsure by about that much, and those from the blank were mostly more negative than the measured ones.", "threshold_shift_of_all_cells_V": {"mean": -0.357, "standard_error": 0.072, "cells": 128, "mean_from_the_stack_with_no_layer": -0.092}, "r2SCAN": {"vacuum_step_hafnia_less_silica_eV": -0.584, "slab_gap_eV": 3.789, "highest_filled_state_shares": {"O": 0.96, "Si": 0.0, "Hf": 0.04, "Y": 0.0, "La": 0.0}, "lowest_empty_state_shares": {"O": 0.52, "Si": 0.05, "Hf": 0.05, "Y": 0.21, "La": 0.16}, "threshold_shift_V": -0.3, "largest_force_left_eV_per_angstrom": 2.025, "dopants": {"La": {"effective_coordination_number": 5.38, "oxygen_bond_angstrom": 2.434, "share_of_its_oxygens_on_Si": 0.46, "share_of_its_oxygens_on_Hf": 0.54}, "Y": {"effective_coordination_number": 4.89, "oxygen_bond_angstrom": 2.253, "share_of_its_oxygens_on_Si": 0.19, "share_of_its_oxygens_on_Hf": 0.76}}, "Si_O_Si_bridges": 44, "oxygens_on_one_Si": 8, "O_O_bonds": 0}, "structure_from_the_learned_potentials": {"cell_angstrom": [10.5, 10.5, 29.0], "elements": "O Si O O O O Si O O O Si O O Si O O Si Si Si O O Si O O O Si Si O Si O O O Si O O Si Si O O Si O Si O Si O O O O Si Si O O Si O O Si O O Si O O O O O O O Si O O O Si O O O Hf O O O O O Hf O O Hf O O Hf O O O Hf O O O Hf O O O Hf O Hf O O O O O O O O O O O Hf O O Hf Hf Hf O O Hf O O Hf Hf Hf Hf Hf Hf Hf O O O Hf Hf Hf O O O O O O Hf O O O O O O O Y Y La O Y O Y O La Y O O Y O", "tags": "01001000101100110111010010110011010010011000100000010010000101110110111111221222111211221221211221211122211212222211212222212122211111112111121211111111111111111111", "positions_angstrom": [[7.891, 5.193, 6.228], [9.357, 1.85, 10.195], [6.822, 0.282, 7.957], [1.609, 0.13, 7.908], [1.785, 1.533, 10.179], [0.536, 1.276, 5.786], [8.693, 3.921, 6.892], [8.406, 7.182, 7.929], [3.398, 9.266, 11.754], [0.491, 7.145, 7.821], [8.996, 4.656, 10.009], [7.81, 1.815, 9.774], [2.058, 3.404, 5.278], [9.74, 7.282, 8.868], [9.748, 6.116, 10.01], [6.92, 8.688, 9.861], [4.563, 2.6, 8.166], [2.175, 8.328, 11.208], [0.912, 6.735, 13.616], [7.579, 4.787, 10.747], [5.439, 8.671, 7.661], [9.845, 9.513, 10.979], [3.94, 5.146, 5.139], [1.858, 6.798, 5.548], [2.103, 4.967, 9.397], [4.308, 0.776, 5.838], [6.996, 5.252, 12.211], [0.943, 9.438, 11.35], [6.03, 9.64, 8.811], [7.02, 7.79, 5.755], [6.042, 9.354, 12.221], [4.491, 1.022, 12.381], [7.302, 1.797, 8.224], [9.799, 8.767, 9.54], [4.41, 7.724, 5.393], [0.564, 7.515, 6.225], [7.133, 8.376, 11.462], [9.622, 7.086, 5.597], [4.414, 2.258, 5.089], [3.296, 4.203, 10.308], [9.648, 0.634, 11.239], [1.221, 1.483, 8.71], [6.127, 2.892, 8.264], [3.434, 6.524, 5.875], [2.25, 6.477, 14.534], [3.928, 3.719, 7.212], [5.436, 10.142, 5.48], [4.317, 1.161, 7.429], [8.194, 6.815, 6.348], [3.628, 3.622, 5.623], [8.135, 2.38, 6.94], [1.612, 7.213, 12.209], [0.884, 2.815, 6.207], [3.536, 6.479, 7.485], [10.095, 1.451, 8.828], [1.424, 10.497, 6.286], [8.848, 4.271, 8.452], [2.868, 0.084, 5.55], [5.616, 8.594, 6.044], [8.069, 4.659, 13.333], [0.703, 9.109, 5.967], [6.903, 6.887, 12.034], [2.854, 3.727, 11.789], [5.011, 10.318, 9.922], [10.112, 3.799, 6.118], [3.939, 2.868, 9.623], [3.1, 6.251, 9.054], [1.507, 2.741, 7.723], [4.268, 5.557, 10.033], [3.61, 1.95, 17.592], [4.781, 10.176, 11.55], [2.571, 7.651, 9.788], [10.418, 7.718, 14.418], [2.548, 8.468, 18.751], [10.115, 0.684, 22.382], [8.367, 10.067, 22.095], [10.035, 1.33, 20.193], [6.615, 9.745, 23.906], [8.366, 7.344, 21.903], [8.362, 2.094, 21.895], [10.038, 4.543, 17.549], [1.41, 0.542, 18.246], [8.493, 2.14, 14.126], [4.864, 8.598, 23.484], [10.194, 6.276, 20.173], [10.38, 0.29, 15.583], [1.364, 8.6, 23.487], [1.363, 4.821, 22.097], [6.415, 1.006, 15.424], [4.864, 10.068, 22.092], [8.364, 3.345, 23.481], [6.264, 2.986, 19.349], [8.365, 4.819, 22.095], [7.13, 7.415, 15.378], [8.236, 6.411, 19.616], [3.115, 2.052, 23.851], [3.119, 7.304, 23.86], [2.579, 3.692, 15.882], [6.614, 5.933, 22.386], [3.039, 0.654, 20.224], [8.634, 1.022, 15.89], [7.966, 9.559, 16.618], [4.862, 4.82, 22.096], [6.611, 7.305, 23.854], [6.613, 2.053, 23.849], [3.147, 5.944, 20.271], [4.568, 7.507, 16.336], [4.86, 7.345, 21.9], [9.693, 2.951, 16.258], [4.862, 2.094, 21.895], [10.111, 2.051, 23.854], [1.364, 10.069, 22.094], [3.114, 0.684, 22.38], [1.361, 7.347, 21.905], [5.996, 3.81, 15.674], [8.22, 2.276, 19.789], [8.366, 8.597, 23.486], [9.702, 3.829, 14.299], [3.113, 9.746, 23.907], [1.361, 2.096, 21.897], [4.863, 3.345, 23.481], [10.116, 9.744, 23.91], [10.112, 7.302, 23.863], [1.61, 6.953, 19.671], [10.114, 5.935, 22.389], [1.465, 1.883, 19.759], [1.362, 3.347, 23.483], [6.616, 0.682, 22.379], [3.113, 5.935, 22.388], [9.087, 7.421, 16.033], [7.655, 8.219, 19.272], [10.442, 7.798, 17.362], [7.015, 0.608, 20.211], [4.905, 4.223, 20.028], [7.266, 9.975, 18.596], [2.801, 4.08, 17.813], [6.613, 4.493, 23.909], [6.508, 5.628, 20.266], [8.914, 4.067, 19.125], [0.958, 3.107, 18.137], [5.426, 10.142, 17.877], [10.113, 4.492, 23.911], [3.326, 10.357, 18.357], [3.112, 4.493, 23.911], [3.052, 3.378, 19.773], [9.749, 5.407, 15.693], [1.452, 5.649, 17.994], [1.0, 2.702, 13.913], [8.195, 6.066, 17.599], [5.644, 4.497, 12.654], [2.528, 4.415, 13.856], [5.706, 2.264, 17.226], [2.054, 1.326, 12.267], [4.691, 4.759, 18.054], [1.493, 1.535, 16.282], [8.67, 8.813, 11.851], [5.804, 9.193, 15.735], [0.441, 5.212, 13.286], [2.068, 7.993, 16.361], [6.019, 5.894, 16.493], [9.755, 3.349, 10.726], [7.984, 1.398, 17.881], [6.417, 2.741, 13.848], [2.994, 10.119, 16.282]]}, "structure_after_r2SCAN": {"cell_angstrom": [10.5, 10.5, 29.0], "elements": "O Si O O O O Si O O O Si O O Si O O Si Si Si O O Si O O O Si Si O Si O O O Si O O Si Si O O Si O Si O Si O O O O Si Si O O Si O O Si O O Si O O O O O O O Si O O O Si O O O Hf O O O O O Hf O O Hf O O Hf O O O Hf O O O Hf O O O Hf O Hf O O O O O O O O O O O Hf O O Hf Hf Hf O O Hf O O Hf Hf Hf Hf Hf Hf Hf O O O Hf Hf Hf O O O O O O Hf O O O O O O O Y Y La O Y O Y O La Y O O Y O", "tags": "01001000101100110111010010110011010010011000100000010010000101110110111111221222111211221221211221211122211212222211212222212122211111112111121211111111111111111111", "positions_angstrom": [[7.891, 5.193, 6.228], [9.398, 1.836, 10.16], [6.822, 0.282, 7.957], [1.609, 0.13, 7.908], [1.722, 1.498, 10.202], [0.536, 1.276, 5.786], [8.693, 3.921, 6.892], [8.406, 7.182, 7.929], [3.336, 9.596, 11.562], [0.491, 7.145, 7.821], [9.043, 4.663, 9.998], [7.834, 1.808, 9.773], [2.058, 3.404, 5.278], [9.74, 7.282, 8.868], [9.8, 6.118, 9.997], [6.866, 8.646, 9.858], [4.563, 2.6, 8.166], [2.306, 8.4, 11.172], [1.523, 6.686, 13.535], [7.622, 4.848, 10.729], [5.439, 8.671, 7.661], [9.849, 9.478, 10.959], [3.94, 5.146, 5.139], [1.858, 6.798, 5.548], [2.084, 5.033, 9.32], [4.308, 0.776, 5.838], [7.262, 5.345, 12.245], [0.872, 9.165, 11.423], [6.03, 9.64, 8.811], [7.02, 7.79, 5.755], [5.996, 9.422, 12.2], [4.49, 1.165, 12.404], [7.302, 1.797, 8.224], [9.744, 8.775, 9.51], [4.41, 7.724, 5.393], [0.564, 7.515, 6.225], [7.096, 8.431, 11.46], [9.622, 7.086, 5.597], [4.414, 2.258, 5.089], [3.27, 4.243, 10.195], [9.715, 0.608, 11.192], [1.221, 1.483, 8.71], [6.127, 2.892, 8.264], [3.434, 6.524, 5.875], [2.808, 6.066, 14.393], [3.928, 3.719, 7.212], [5.436, 10.142, 5.48], [4.317, 1.161, 7.429], [8.194, 6.815, 6.348], [3.628, 3.622, 5.623], [8.135, 2.38, 6.94], [2.385, 7.306, 12.277], [0.884, 2.815, 6.207], [3.536, 6.479, 7.485], [10.089, 1.464, 8.769], [1.424, 10.497, 6.286], [8.848, 4.271, 8.452], [2.868, 0.084, 5.55], [5.616, 8.594, 6.044], [8.434, 4.838, 13.252], [0.703, 9.109, 5.967], [6.932, 6.953, 12.112], [2.884, 3.825, 11.673], [5.111, 10.449, 9.907], [10.112, 3.799, 6.118], [3.887, 2.866, 9.584], [3.102, 6.31, 9.039], [1.507, 2.741, 7.723], [4.276, 5.576, 9.962], [4.856, 1.792, 17.308], [4.783, 10.365, 11.522], [2.61, 7.737, 9.718], [11.46, 7.942, 14.499], [3.824, 8.374, 18.369], [11.299, 0.716, 22.002], [9.552, 10.1, 21.715], [11.235, 1.332, 19.777], [7.8, 9.778, 23.527], [9.55, 7.376, 21.523], [9.547, 2.127, 21.516], [11.186, 4.534, 17.209], [2.652, 0.437, 17.792], [9.496, 2.279, 13.728], [6.048, 8.631, 23.104], [11.401, 6.212, 19.849], [11.657, 0.675, 14.778], [2.548, 8.632, 23.108], [2.548, 4.854, 21.718], [7.608, 0.956, 15.154], [6.048, 10.101, 21.713], [9.548, 3.378, 23.102], [7.451, 3.07, 19.091], [9.549, 4.852, 21.716], [8.225, 7.664, 15.438], [9.446, 6.381, 19.324], [4.3, 2.085, 23.471], [4.303, 7.337, 23.48], [4.105, 3.401, 15.427], [7.799, 5.965, 22.007], [4.189, 0.618, 19.847], [9.843, 1.161, 15.5], [9.611, 9.704, 16.386], [6.046, 4.853, 21.716], [7.795, 7.337, 23.475], [7.798, 2.086, 23.47], [4.329, 5.93, 19.896], [5.539, 7.259, 15.731], [6.045, 7.378, 21.52], [10.415, 3.094, 16.036], [6.046, 2.127, 21.516], [11.295, 2.084, 23.474], [2.548, 10.102, 21.715], [4.298, 0.716, 22.001], [2.545, 7.38, 21.525], [7.295, 3.74, 15.58], [9.402, 2.304, 19.442], [9.55, 8.63, 23.106], [10.496, 4.094, 14.083], [4.297, 9.778, 23.528], [2.545, 2.129, 21.518], [6.047, 3.378, 23.102], [11.3, 9.777, 23.531], [11.296, 7.335, 23.484], [2.749, 6.903, 19.245], [11.298, 5.968, 22.01], [2.651, 1.844, 19.307], [2.547, 3.38, 23.104], [7.8, 0.715, 22.0], [4.297, 5.968, 22.008], [10.203, 7.698, 16.13], [9.09, 8.228, 18.796], [11.758, 7.649, 17.401], [8.195, 0.602, 19.828], [6.022, 4.33, 19.662], [8.556, 9.977, 18.228], [4.019, 3.988, 17.344], [7.798, 4.526, 23.529], [7.655, 5.703, 19.894], [10.158, 4.08, 18.859], [2.168, 2.986, 17.54], [6.667, 9.935, 17.552], [11.298, 4.525, 23.532], [4.566, 10.232, 18.069], [4.296, 4.526, 23.531], [4.191, 3.362, 19.312], [10.862, 5.561, 15.493], [2.714, 5.537, 17.608], [1.788, 3.209, 13.914], [9.344, 6.025, 17.341], [5.979, 4.517, 12.831], [3.779, 4.398, 13.527], [6.959, 2.217, 17.052], [1.986, 1.475, 12.401], [5.844, 4.776, 17.681], [2.978, 1.41, 15.869], [8.622, 8.891, 11.848], [6.601, 9.202, 15.439], [0.508, 5.605, 12.807], [3.248, 7.795, 16.012], [7.221, 5.861, 16.168], [9.766, 3.34, 10.713], [9.111, 1.442, 17.553], [7.359, 2.771, 13.749], [4.397, 9.93, 15.919]]}, "run_times": ["melt and quench of 2 cells with the learned potential PET-MAD, 64 runs (164 atoms): 2,254 to 5,238 s each on 4 vCPUs (AMD EPYC, Intel Xeon).", "r²SCAN relaxation, 128 runs (164 atoms): 128 to 759 s each on 16 vCPUs (AMD EPYC, Intel Xeon).", "HSE06 single point, 4 runs (164 atoms): 476 to 512 s each on 16 vCPUs (AMD EPYC)."]}